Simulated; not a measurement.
{"step": "C2H5* → CH3CH* + H*", "face": "IrAl(110)", "about": "Part of a network of reactions for the thermal atomic layer deposition of IrAl on itself. The slab was cut from the crystal at rev-vdW-DF2's lattice (a = 3.006 Å), and is 6.5 Å thick, with its lowest 50% of atoms held and Al and Ir outermost. In rev-vdW-DF2 it had the lowest surface energy, by only 1 to 3%, of 8 endings of 5 low-index faces that aren't polar, each in its smallest cell, at chemical potentials midway between those of the film's equilibria with its two neighbouring solids. In rev-vdW-DF2's tests of this slab with Cl, CO and an adatom, a finer k-mesh than the energies' moved an energy of adsorption by up to 0.04 eV (2.2%), a wider cell (where the site was the same) by 0.02 eV (1.0%), and more held layers by 0.08 eV (4.1%), where the percentages are of those energies' mean size.", "method": "Plane-wave PAW DFT in our DFT code. rev-vdW-DF2 made the structures and vibrations, from starts that learned potentials proposed, and r²SCAN+rVV10, optB88-vdW and RPBE are single points on those structures. optB88-vdW is close kin to rev-vdW-DF2, so their agreement shows little, and RPBE has no dispersion, so it binds large fragments too weakly. A star marks what is adsorbed. Each fragment is alone in its cell on a clean face, where a film that grows is crowded and rough. Energies are electronic, with no zero-point energy unless they say so. The slab is Al32Ir32, with its lowest 32 atoms held, in a cell of 1.02 nm² by 22.5 Å, with a dipole correction. Its k-mesh is 2×2 shifted for structures and 3×3 for energies, which are extrapolated from a Gaussian smearing of 0.2 eV. Each energy had a search for lower electronic states. rev-vdW-DF2's also tested for a magnet, and the other methods have spin only where it found one. Wavenumbers are with the slab held still, so by the reduced mass the stretch of a bond to one of its atoms is too low, by up to about half where that atom is much the lighter. Reactants and products are each at their lowest found, and apart, from runs that aren't among those timed here. Atoms count as bonded within 1.22 times the sum of their covalent radii plus 0.1 Å, and hollows of different stacking aren't told apart.", "search": "The learned potential PET-MAD began 18 scans and 40 guesses with the bonds half made, and refined the lowest, which it also tried at 24 other places. Another learned potential climbed from 32 copies of the lowest tops. DFT tried 2 of the lowest paths, and a lower one may exist. Moves between sites and conformers are taken to be faster than the step. One calculator jumped between all these structures, which is the likely cause of any warning on its trajectory's energy.", "known_errors": ["Against 15 barriers of small molecules on Ru, Rh, Ir and NiAl, derived from measurements (three are those of functionals that match molecular beams, one of them RPBE), the mean absolute error was 0.41 eV (46% of the mean size) in rev-vdW-DF2, 0.50 (55%) in r²SCAN+rVV10, 0.35 (39%) in optB88-vdW and 0.16 (18%) in RPBE. On average rev-vdW-DF2 put the 7 from the gas 0.56 eV (77%) too low, the 5 splittings on the surface 0.29 eV (31%) too low and the 3 recombinations 0.28 eV (22%) too high. In rev-vdW-DF2, 29 differences between them of over 0.2 eV (0.87 on average) were 58% off, and 86% had the right sign. So rev-vdW-DF2 missed our pass mark (0.2 eV and 25%, with differences under 50% off and 85% right in sign). RPBE met it. Trends between faces are barely tested. No measured case had a halogen, a precursor or a large ligand, or was on Mo or a silicide.", "A random 162 steps were searched again on PET-MAD alone, about three times as hard and from another seed. In rev-vdW-DF2 its top was over 0.1 eV lower (about 14% of a typical barrier) in 24, and that much higher in 11. Only 10 of the lower ones were converged saddles that lead to the products, and those were at most 0.5 eV lower.", "As a test of the program alone, VASP made r²SCAN+rVV10 single points on the same structures for 1099 steps of smaller fragments without spin. Its barriers differed from our DFT code's by a mean 0.004 eV (0.6% of their mean size), and by at most 0.03."], "outcome": "The top is a saddle that was converged on DFT's forces, with a negative curvature along its mode. DFT relaxations from its two sides gave the structures before and after it. Those could stop at 0.05 eV/Å, so either may be a shelf and no true minimum.", "top_above_the_reactants_eV": {"rev-vdW-DF2": 0.46, "r²SCAN+rVV10": 0.4, "optB88-vdW": 0.59, "RPBE": 0.54, "range": "0.19 eV, 38% of their mean size (0.19 eV without RPBE)"}, "reaction_energy_eV": {"rev-vdW-DF2": -0.12, "r²SCAN+rVV10": -0.23, "optB88-vdW": 0.0, "RPBE": 0.0, "range": "0.23 eV, of values near zero (0.23 eV without RPBE)", "signs": "too near zero to tell"}, "rates": {"about": "By transition-state theory, at kT/h over the highest in free energy of the top and the two sides, with no tunnelling, diffusion or count of equivalent paths. Where two fragments meet, a constant is per site, and is to be multiplied by both coverages. The adsorbate's atoms vibrate harmonically on a rigid slab, with imaginary modes and those under 50 cm⁻¹ raised to that, which understates the entropy of what is loosely bound.", "°C": [200, 300, 400], "forward": {"rev-vdW-DF2_zero_point_change_to_the_top_eV": -0.15, "rev-vdW-DF2_prefactor_over_the_top_at_300_°C_per_s": "2.7e+12", "log10_rate_constant_per_s": {"rev-vdW-DF2": [9.0, 9.6, 10.1], "r²SCAN+rVV10": [9.7, 10.2, 10.6], "optB88-vdW": [7.7, 8.5, 9.2], "RPBE": [8.1, 8.9, 9.5], "range": [2.0, 1.7, 1.4], "range_without_RPBE": [2.0, 1.7, 1.4]}}, "backward": {"rev-vdW-DF2_zero_point_change_to_the_top_eV": 0.0, "rev-vdW-DF2_prefactor_over_the_top_at_300_°C_per_s": "7.4e+12", "log10_rate_constant_per_s": {"rev-vdW-DF2": [6.6, 7.7, 8.5], "r²SCAN+rVV10": [6.2, 7.4, 8.2], "optB88-vdW": [6.5, 7.6, 8.4], "RPBE": [7.0, 8.0, 8.8], "range": [0.8, 0.6, 0.6], "range_without_RPBE": [0.4, 0.3, 0.3]}}}, "in_rev-vdW-DF2": {"apart": {"C2H5*": "C to 1 Ir", "CH3CH*": "C to 1 Al and 2 Ir; H to 1 Al", "H*": "H to 1 Ir"}, "along_the_path": {"before": {"eV_against_the_top_on_the_structures_mesh": -0.57, "parting_C1–H2_Å": 1.1, "bonded": "C to 1 Ir"}, "top": {"eV_against_the_top_on_the_structures_mesh": 0.0, "parting_C1–H2_Å": 1.56, "bonded": "C to 2 Ir; H to 1 Ir"}, "after": {"eV_against_the_top_on_the_structures_mesh": -0.43, "parting_C1–H2_Å": 2.5, "bonded": "C to 1 Al and 2 Ir; H to 1 Ir; H to 1 Al"}}, "at_the_top": {"bonds_to_the_slab_Å": {"C1–Ir(s)": [2.12, 2.35], "H2–Ir(s)": [1.66]}, "own_bonds_Å": {"C1–H3": 1.11, "C1–C4": 1.52, "C4–H5": 1.1, "C4–H6": 1.1, "C4–H7": 1.1}, "bader_charge_e": -0.25, "bader_charges_e": {"C1": -0.26, "H2": -0.04, "H3": -0.01, "C4": 0.04, "H5": 0.03, "H6": 0.01, "H7": -0.01}, "work_function_eV": {"clean": 5.22, "with_it": 4.69}, "d_band_centre_of_the_bonded_atoms_when_clean_eV": -1.69, "largest_move_of_a_slab_atom_Å": 0.2, "wavenumbers_cm-1": "672i 56 141 219 245 291 458 507 938 968 1015 1027 1308 1353 1410 1426 1949 2846 2910 2975 2991", "structure_Å": "C1 0.00 0.00 1.60; H2 -0.87 -1.30 1.57; H3 -0.86 0.57 2.02; C4 0.85 -0.43 2.79; H5 1.30 0.47 3.24; H6 0.25 -0.93 3.57; H7 1.67 -1.11 2.52; Ir(s) 0.96 0.81 -0.10; Ir(s) -0.66 -1.52 -0.07"}}, "run_times": ["a search for a fragment's poses with the learned potential PET-MAD (71 atoms): 124 s on 16 vCPUs (AMD EPYC).", "a search for a step's saddles with the learned potential PET-MAD (71 atoms): 260 s on 16 vCPUs (AMD EPYC).", "rev-vdW-DF2 search for a saddle and its ends in our DFT code, with the learned potential PET-MAD choosing the steps (71 atoms): 582 s on 16 vCPUs (Intel Xeon).", "rev-vdW-DF2 relaxation of a slab in our DFT code (64 atoms): 18 s on 16 vCPUs (AMD EPYC).", "rev-vdW-DF2 single point on a slab in our DFT code, with a search for lower electronic states, 3 runs (64 to 71 atoms): 18 to 173 s each on 16 vCPUs (AMD EPYC).", "r²SCAN+rVV10 single point on a slab in our DFT code, with a search for lower electronic states, 2 runs (64 to 71 atoms): 67 to 105 s each on 16 vCPUs (AMD EPYC).", "optB88-vdW single point on a slab in our DFT code, with a search for lower electronic states, 2 runs (64 to 71 atoms): 24 to 29 s each on 16 vCPUs (AMD EPYC).", "RPBE single point on a slab in our DFT code, with a search for lower electronic states, 2 runs (64 to 71 atoms): 18 to 29 s each on 16 vCPUs (AMD EPYC).", "searches for saddles and their ends with a learned potential, and not DFT (71 atoms): 21 s on one shared H100.", "rev-vdW-DF2 force constants of an adsorbate by finite differences in our DFT code, 2 runs (71 atoms): 366 to 715 s each on 16 vCPUs (Intel Xeon)."]}